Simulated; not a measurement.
{"formula": "SbPO4", "space_group": "P2_1/m", "property": "Seebeck coefficient against doping and temperature", "of": {"carriers": "holes"}, "method": {"name": "Boltzmann equation at a constant relaxation time, on HSE06's bands with spin–orbit coupling, as our own script fitted them to its levels and r²SCAN's", "program": "The DFT code and BoltzTraP2 26.3.1"}, "notes": ["BoltzTraP2 interpolated the bands from 425 k-points that symmetry leaves distinct, and misses further points near the edges by about 1 meV.", "Each mass is that of one parabolic band with as many holes and the same conductivity or Seebeck coefficient.", "The values without an axis are for grains of all orientations side by side. In so low a symmetry the axes are the conductivity's principal ones, which are found anew at each doping and temperature.", "While one sign of carrier conducts, the coefficient depends on how the relaxation time changes with energy, and not on its length. The second set of values has scattering in proportion to the density of states, which in doped crystals missed measurements by more, nearly always falling short, and sometimes had the wrong sign.", "Doping only moves the Fermi level in the static crystal's bands, which is crude at 10²¹ per cm³. Phonon drag and polarons are left out, and whether the crystal can be so doped or so heated isn't calculated.", "The remaining notes are on the crystal's structure and ground state.", "The gap in r²SCAN+rVV10 is typically 20 to 30% too narrow, by our tests."], "caution": "Some of these results are doubtful; see the notes after them.", "values": {"net_doping_per_cm3": [1e+18, 1e+19, 1e+20, 1e+21], "seebeck_coefficient_microvolt_per_K": {"300 K": [559, 362, 176, 58], "600 K": [659, 461, 268, 115], "900 K": [725, 527, 332, 161]}, "seebeck_coefficient_with_scattering_by_density_of_states_microvolt_per_K": {"300 K": [506, 309, 128, 18], "600 K": [593, 395, 203, 49], "900 K": [648, 450, 255, 86]}, "seebeck_coefficient_by_axis_microvolt_per_K": {"best conducting": {"300 K": [569, 372, 184, 66], "600 K": [672, 474, 282, 130], "900 K": [744, 546, 350, 179]}, "second": {"300 K": [552, 355, 171, 52], "600 K": [649, 452, 259, 101], "900 K": [708, 510, 315, 140]}, "third": {"300 K": [546, 350, 165, 42], "600 K": [635, 437, 244, 81], "900 K": [689, 491, 295, 119]}}, "conductivity_over_relaxation_time_1e18_per_ohm_m_s": {"300 K": [0.029, 0.29, 2.9, 24], "600 K": [0.027, 0.27, 2.6, 23], "900 K": [0.024, 0.24, 2.4, 21]}, "conductivity_over_relaxation_time_by_axis_1e18_per_ohm_m_s": {"best conducting": {"300 K": [0.039, 0.4, 4.0, 39], "600 K": [0.04, 0.4, 3.9, 38], "900 K": [0.038, 0.38, 3.8, 37]}, "second": {"300 K": [0.035, 0.35, 3.4, 27], "600 K": [0.031, 0.31, 3.0, 24], "900 K": [0.026, 0.26, 2.6, 21]}, "third": {"300 K": [0.012, 0.12, 1.1, 7.5], "600 K": [0.0097, 0.096, 0.93, 6.5], "900 K": [0.0076, 0.076, 0.73, 5.5]}}, "fermi_level_below_the_valence_band_top_eV": {"300 K": [-0.1, -0.04, 0.03, 0.19], "600 K": [-0.27, -0.15, -0.02, 0.17], "900 K": [-0.46, -0.28, -0.09, 0.14]}, "conductivity_mass_in_electron_masses": {"300 K": [0.97, 0.97, 0.99, 1.2], "600 K": [1.1, 1.1, 1.1, 1.2], "900 K": [1.2, 1.2, 1.2, 1.3]}, "seebeck_mass_in_electron_masses": {"300 K": [1.7, 1.7, 1.7, 2.0], "600 K": [1.8, 1.8, 1.8, 2.1], "900 K": [2.0, 2.0, 2.0, 2.3]}, "highest_power_factor_over_relaxation_time_1e10_W_per_m_K2_s": {"300 K": 9.4, "600 K": 30, "900 K": 55}, "doping_at_that_power_factor_per_cm3": {"300 K": 2e+20, "600 K": 1e+21, "900 K": 1e+21}, "seebeck_coefficient_at_that_power_factor_microvolt_per_K": {"300 K": 127, "600 K": 115, "900 K": 161}, "gap_of_these_bands_eV": 5.42}, "structure": {"cell": {"a": 4.728, "b": 6.761, "c": 5.069, "beta": 94.91}, "sites": [["Sb", "2e", 0.2044, 0.25, 0.1733], ["P", "2e", 0.7227, 0.25, 0.6083], ["O", "2e", 0.3948, 0.25, 0.5523], ["O", "2e", 0.8277, 0.25, 0.3251], ["O", "4f", 0.1758, 0.5698, 0.2301]], "relaxed_in": "r²SCAN+rVV10", "starting_structure": "a calculated one from the Materials Project"}, "ground_state": {"method": "r²SCAN+rVV10", "program": "dft", "energy_above_hull_meV_per_atom": 0, "magnetic_order": "none"}, "notes_on_the_results": {"notes": ["The bands are r²SCAN's, corrected by a fit to HSE06's own levels at 56 k-points. Near the edges the fit misses a point that is left out of it by about 3 meV, on average.", "The bands have a gap of 5.42 eV, against a gap of 4.61 eV in r²SCAN with spin–orbit coupling.", "Within 0.3 eV of their top, the valence bands have maxima at the zone-boundary point k = (0, 0.5, 0.5) (one valley, shared by 2 bands). Here k is in the reciprocal axes of the conventional cell. Valleys with a barrier of under 15 meV between them count as one.", "The highest power factor is sought among the dopings of 10¹⁷ to 10²¹ per cm³ that give the coefficient the carriers' own sign, and leave the Fermi level within 0.5 eV of the gap. At 600 and 900 K it is still rising at one of those limits."], "on_the_method": {"known_error": "In our only tests with gaps over 1 eV in r²SCAN, on three oxides and TiCoSb, whose gaps reach 2.2 eV, it fell short of all 14 measured coefficients, typically by a third."}}, "run_times": {"this_property": ["r²SCAN single point, 2 runs (12 atoms): 7 s (60 k-points) and 16 s (240 k-points) on 4 vCPUs (AMD EPYC).", "r²SCAN single point with band energies (12 atoms, 60 k-points, bands at 128 k-points): 8 s on 16 vCPUs (AMD EPYC).", "r²SCAN single point with band energies (12 atoms, 60 k-points, bands at 29 k-points): 10 s on 4 vCPUs (AMD EPYC).", "r²SCAN+SOC single point with band energies, 7 runs (12 atoms, 60 k-points): from 7 s (bands at 6 k-points) to 30 s (bands at 150 k-points) on 16 vCPUs (AMD EPYC), summing to 2.0 min.", "Gaussian-process model of a hybrid's correction to the bands, 3 runs: 1 to 2 s each on 4 vCPUs (AMD EPYC), summing to 4 s.", "HSE06+SOC single point with band energies, 2 runs (12 atoms, 24 k-points, light settings): 75 s (bands at 20 k-points) and 98 s (bands at 25 k-points) on 16 vCPUs (AMD EPYC).", "BoltzTraP2, band interpolation and Boltzmann transport (12 atoms, 8 bands, 425 irreducible k-points): 6 s on 4 vCPUs (AMD EPYC).", "BoltzTraP2, band interpolation and search for valleys (12 atoms, 8 bands, 425 irreducible k-points): 4 s on 4 vCPUs (AMD EPYC).", "Together these used 84 vCPU-minutes."]}}